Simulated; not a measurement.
{"formula": "Gd3BiO3", "space_group": "C2/m", "property": "lattice thermal conductivity", "of": {"temperature_K": 600}, "method": {"name": "the phonons' Boltzmann equation with three-phonon, four-phonon and isotope scattering but none by spins, and wave-like tunnelling between branches, on forces from r²SCAN", "program": "The DFT code, phono3py 4.13 and FourPhonon 1.3, with our own scripts for the force constants"}, "notes": ["The crystal is taken as perfectly ordered, and any mixing of its elements on one kind of site, as in a solid solution, would usually lower the conductivity, and greatly if their masses differ widely.", "The conductivity is a mean over directions, for the perfect lattice as it is at 0 K, whether or not that survives to this temperature.", "The strongest bonds set the cubic forces' share, which says little of a loosely held atom.", "The carriers' medians are weighted by the heat that each mode carries, and that of the free path needn't be the product of the other two. These medians follow whichever modes still carry the heat, so more scattering can raise them.", "Branches are counted from the lowest at each wavevector.", "The phonons' mesh has 650 wavevectors, and a listed mode's share of the heat is that of all its equivalent wavevectors together. The modes nearest Γ also stand for the longer waves that the mesh misses, so their shares, and those of the lowest frequencies, depend on the mesh.", "Tunnelling between branches is in the conductivity, and is left out of the shares of the heat and of the medians. Tunnelling isn't calculated again for any figure in grains, with one isotope or without four-phonon scattering.", "The grains' walls are taken to scatter every phonon.", "The heat capacity and the diffusivity too are the vibrations' alone.", "Wavevectors q are in the reciprocal axes of the conventional cell.", "The vibrations are calculated without spin–orbit coupling, which can shift them with such heavy atoms.", "The remaining notes are on the crystal's structure and ground state.", "The ground state's band edges weren't searched for again with spin–orbit coupling, so its gap with that may be too wide. The ground state's two gaps alone don't show whether spin–orbit coupling has inverted the bands.", "r²SCAN can choose the wrong magnetic order, or give one to a crystal that really has none."], "caution": "Some of these results are doubtful; see the notes after them.", "structure": {"cell": {"a": 13.318, "b": 3.953, "c": 11.896, "beta": 118.63}, "sites": [["Gd", "4i", 0.1212, 0, 0.4404], ["Gd", "4i", 0.1292, 0, 0.9025], ["Gd", "4i", 0.347, 0, 0.7952], ["Bi", "4i", 0.3799, 0, 0.3195], ["O", "4i", 0.0626, 0, 0.1958], ["O", "4i", 0.3104, 0, 0.5912], ["O", "4i", 0.339, 0, 0.9873]], "relaxed_in": "r²SCAN", "starting_structure": "a calculated one from the Materials Project"}, "values": {"conductivity_W_per_m_K": 1.3, "conductivity_by_axis_W_per_m_K": {"a": 1.2, "b": 1.8, "c": 1.0}, "principal_conductivities_W_per_m_K": [0.95, 1.2, 1.8], "isotopically_pure_conductivity_W_per_m_K": 1.3, "conductivity_in_100_nm_grains_W_per_m_K": 1.1, "lattice_thermal_diffusivity_mm2_per_s": 0.65, "isochoric_heat_capacity_MJ_per_m3_K": 2.04, "heat_carriers": {"median_free_path_nm": 12, "median_speed_km_per_s": 2.0, "median_lifetime_ps": 5.9, "percent_of_heat_capacity_that_carries_half_the_heat": 0.97}, "frequency_below_which_heat_is_carried_cm-1": {"50%": 42, "90%": 140}, "percent_of_heat_by_frequency_cm-1": {"0 to 25": 21, "25 to 50": 40, "50 to 75": 17, "75 to 100": 8, "100 to 125": 4, "125 to 150": 3, "150 to 175": 2, "175 to 200": 1, "200 to 225": 0, "225 to 250": 0, "over 250": 5}, "percent_of_heat_by_branch": {"1": 20, "2": 23, "3": 24, "4": 6, "5": 3, "6": 2, "7 to 42": 23}, "modes_that_carry_the_most_heat": [{"branch": 3, "at": "q = (0, 1/13, 0)", "equivalent_wavevectors": 2, "frequency_cm-1": 29, "speed_km_per_s": 4.3, "lifetime_ps": 24, "percent_of_heat": 4.3}, {"branch": 3, "at": "q = (1/5, 1/13, 0)", "equivalent_wavevectors": 4, "frequency_cm-1": 37, "speed_km_per_s": 4.1, "lifetime_ps": 13, "percent_of_heat": 3.1}, {"branch": 3, "at": "q = (1/5, 1/13, −1/5)", "equivalent_wavevectors": 4, "frequency_cm-1": 37, "speed_km_per_s": 4.0, "lifetime_ps": 10, "percent_of_heat": 2.4}, {"branch": 3, "at": "q = (1/5, 0, −1/5)", "equivalent_wavevectors": 2, "frequency_cm-1": 23, "speed_km_per_s": 3.7, "lifetime_ps": 19, "percent_of_heat": 2.0}, {"branch": 3, "at": "q = (1/5, 0, 0)", "equivalent_wavevectors": 2, "frequency_cm-1": 23, "speed_km_per_s": 4.0, "lifetime_ps": 15, "percent_of_heat": 1.7}, {"branch": 1, "at": "q = (1/5, 1/13, −1/5)", "equivalent_wavevectors": 4, "frequency_cm-1": 19, "speed_km_per_s": 2.1, "lifetime_ps": 27, "percent_of_heat": 1.7}, {"branch": 3, "at": "q = (0, 1/13, 1/5)", "equivalent_wavevectors": 4, "frequency_cm-1": 38, "speed_km_per_s": 3.9, "lifetime_ps": 7.5, "percent_of_heat": 1.6}, {"branch": 2, "at": "q = (0, 0, 1/5)", "equivalent_wavevectors": 2, "frequency_cm-1": 15, "speed_km_per_s": 2.3, "lifetime_ps": 34, "percent_of_heat": 1.4}], "heat_capacity_weighted_anharmonic_linewidth_percent_of_frequency": 6.9, "cubic_forces_at_classical_thermal_displacements_percent_of_harmonic": 25, "four_phonon_percent_of_heat_carrying_phonons_scattering": 14, "tunnelling_percent_of_conductivity": 21}, "ground_state": {"method": "r²SCAN", "program": "dft", "energy_above_hull_meV_per_atom": 8, "magnetic_order": "antiferromagnetic"}, "notes_on_the_results": {"notes": ["The force constants were fitted to the forces in 48 randomly displaced supercells, without the long-range forces of Born charges, which couldn't be calculated.", "The direction of the lowest principal value lies 2° from the normal to a and b.", "The forces are those of the antiferromagnetic state that was calculated, at 0 K. Its spins then have less symmetry than the crystal, so the fit averages the force constants over their domains, and misses the harmonic forces by 2.6%. Heat that the spins carry is left out, and so is their scattering of phonons. That scattering would lower the lattice's part, above all where the spins are disordered. In our test at 300 K, MnF₂, MnO and MnTe, and NiO and Fe₂O₃ with a U, came out at 0.7 to 1.4 times their measured conductivities, but Cr₂O₃ at 3.4 times.", "The conductivity would be 14% higher without four-phonon scattering, and unchanged in the relaxation-time approximation.", "Our own correction for the longest sound waves, which phono3py's mesh samples poorly, gives 10% of the conductivity.", "At 600 K its phonons are strongly damped. Heat then also shifts their frequencies, which is left out, and can change the value by a third or more.", "A separate calculation of its harmonic spectrum, by frozen waves, found no imaginary mode at its own wavevectors.", "The remaining notes are on the crystal's structure and ground state.", "At its size, the gap in r²SCAN is typically 20 to 40% too narrow, by our tests, and can be under half the real one."], "on_the_method": {"known_error": "In our test of r²SCAN near 300 K on 7 crystals with such strongly damped phonons, it was typically a factor of 1.4 from the measured value, and mostly too low. None of those was a metal or a magnet, or held hydrogen."}}, "run_times": {"this_property": ["Drawing of randomly displaced supercells: 1 s on 4 vCPUs (AMD EPYC).", "r²SCAN single point, 51 runs (spin-polarised): from 5.2 min (84 atoms, 4 k-points) to 2.0 h (140 atoms, 6 k-points) on 16 vCPUs (AMD EPYC), summing to 24 h.", "r²SCAN single point, 3 runs (140 atoms, spin-polarised): from 20 min (2×2×2 k-mesh) to 3.4 h (4 k-points) on 32 vCPUs, summing to 4.2 h.", "r²SCAN single point, with its SCF unconverged (140 atoms, 2×2×2 k-mesh, spin-polarised): 75 min on 32 vCPUs (AMD EPYC).", "r²SCAN single point, with its SCF unconverged (140 atoms, 4 k-points, spin-polarised): 4.1 h on 16 vCPUs (AMD EPYC).", "r²SCAN single point, out of memory (140 atoms, 2×2×2 k-mesh, spin-polarised): 3 s on 32 vCPUs (AMD EPYC).", "PBEsol single point, 3 runs (28 atoms, spin-polarised): from 22 s (18 k-points) to 2.3 min (96 k-points) on 16 vCPUs (AMD EPYC), summing to 4.4 min.", "PBEsol relaxation (28 atoms, 40 k-points, spin-polarised, 7 steps): 4.5 min on 16 vCPUs (AMD EPYC).", "PBEsol single point with band energies, 2 runs (28 atoms, 90 k-points, spin-polarised): 3.6 min (bands at 145 k-points) and 4.0 min (bands at 23 k-points) on 16 vCPUs (AMD EPYC).", "phono3py and FourPhonon, phonon Boltzmann transport with three-phonon scattering and randomly sampled four-phonon processes, after a fit of force constants to given forces (14 atoms, 650 three-phonon q-points): 6.6 min on 16 vCPUs (AMD EPYC).", "Together these used 623 vCPU-hours."]}}